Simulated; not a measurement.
{"material": "amorphous Si₅₉B₄₁ oxide", "nominal_atomic_percent": {"B": 14.67, "O": 64.22, "Si": 21.11}, "how_its_cells_were_made": "The learned potential PET-MAD-S 1.6 cooled 6 melts of about 100 atoms (starting temperature 4300 to 4500 K) at 120 K/ps, with its pressure corrected to DFT's, to 45% of their starting temperature, and then to 300 K in a few ps. VASP, in r²SCAN+rVV10 without spin, then relaxed each glass's atoms and volume at 0 K. Springs kept the hot anions from pairing. So fast a quench leaves more disorder than a real glass has, and the composition may really crystallise or unmix.", "cell": "Number 4 of 6. One cell's values scatter about the glass's.", "atoms_in_the_cell": {"B": 14, "O": 63, "Si": 21}, "structure": {"method": "A learned potential's quench, last relaxed in r²SCAN+rVV10 by our DFT code.", "cubic_cell_side_angstrom": 11.018, "positions_angstrom": {"B": [[2.8, 3.1, 9.99], [6.14, 10.63, 7.08], [8.37, 10.32, 1.1], [0.25, 8.77, 0.42], [5.7, 3.76, 6.05], [4.85, 1.72, 3.27], [9.07, 8.74, 10.54], [2.19, 5.27, 8.85], [4.85, 9.29, 10.1], [9.74, 4.73, 5.05], [10.44, 10.64, 7.12], [8.23, 1.41, 10.85], [1.12, 6.88, 10.32], [6.28, 7.18, 2.88]], "O": [[9.47, 3.39, 4.9], [5.72, 6.03, 3.41], [0.48, 0.34, 6.64], [10.19, 8.41, 4.19], [2.92, 0.28, 0.68], [6.95, 3.77, 5.52], [10.39, 9.07, 10.45], [5.25, 1.51, 0.11], [8.17, 7.79, 5.87], [1.7, 0.16, 3.01], [8.49, 8.06, 9.52], [8.49, 10.23, 4.89], [4.16, 8.56, 11.0], [7.77, 1.54, 4.29], [4.41, 10.52, 9.67], [6.73, 6.94, 7.94], [5.58, 8.07, 2.15], [10.99, 4.11, 0.32], [9.61, 0.13, 8.08], [0.7, 2.4, 2.09], [2.86, 1.45, 6.48], [8.35, 9.02, 0.68], [10.16, 0.7, 3.4], [8.25, 1.87, 9.56], [2.22, 6.23, 9.82], [5.11, 0.17, 6.37], [1.5, 5.47, 7.69], [1.26, 7.23, 3.24], [8.45, 2.1, 6.88], [5.24, 2.75, 6.88], [7.67, 2.11, 0.87], [5.47, 7.27, 5.61], [4.37, 0.53, 2.81], [7.99, 10.69, 2.35], [1.32, 7.98, 0.08], [6.66, 6.47, 10.62], [7.91, 5.23, 1.76], [8.75, 0.18, 0.11], [10.87, 6.39, 10.16], [3.27, 9.24, 2.35], [2.8, 4.06, 9.03], [5.56, 2.59, 2.48], [6.01, 8.83, 9.59], [4.85, 4.77, 5.74], [2.45, 3.33, 0.29], [1.05, 2.02, 4.66], [0.07, 9.12, 1.74], [6.38, 9.32, 6.9], [4.6, 2.07, 4.56], [10.51, 5.16, 6.09], [0.79, 2.97, 7.02], [8.63, 4.84, 10.35], [3.28, 6.08, 4.26], [10.21, 9.38, 6.63], [1.71, 4.79, 2.36], [7.61, 7.41, 3.09], [9.21, 5.6, 4.16], [3.19, 1.86, 9.59], [6.12, 4.05, 0.29], [9.97, 6.84, 2.07], [6.91, 0.32, 7.96], [3.36, 6.69, 1.69], [10.43, 4.27, 8.67]], "Si": [[3.05, 10.82, 2.22], [4.41, 1.59, 6.1], [6.11, 2.57, 0.95], [4.08, 8.12, 1.52], [1.21, 3.69, 1.27], [7.33, 5.14, 0.24], [0.28, 4.45, 7.32], [8.31, 1.09, 8.13], [6.68, 7.8, 6.55], [3.93, 0.78, 10.54], [8.62, 0.29, 3.7], [1.29, 1.68, 6.22], [8.66, 6.22, 2.79], [4.83, 6.04, 4.76], [10.22, 4.9, 10.14], [6.95, 7.54, 9.44], [2.41, 6.16, 2.89], [9.26, 8.9, 5.41], [10.91, 7.93, 2.84], [8.13, 2.66, 5.41], [0.62, 1.33, 3.28]]}}, "density": {"method": "The volume that VASP's r²SCAN+rVV10 gave after the learned potential's quench.", "known_error": "It was 4% from the measured density (root mean square) in 45 oxide glasses and dense films.", "g_per_cm3": 2.17}, "thermal_conductivity": {"method": "Calculated by the harmonic theory of Allen and Feldman, in r²SCAN+rVV10 without spin, by our plane-wave PAW DFT code. That relaxed the cell's atoms again at its volume, to 0.003 eV/Å, and found its force constants by perturbation theory, at 500 eV and Γ. They were interpolated to 4×4×4 wavevectors, with the long-ranged forces of the Born charges. A mode's diffusivity sums its couplings to the others by the heat flux, and we gave that sum's delta function a Gaussian's standard deviation of 1.7 meV, which is four spacings of the lower half of the modes. The modes have Bose–Einstein statistics, and the structure is frozen at every temperature. Anharmonicity, the long free paths of sound waves, any electrons' heat and a film's interfaces are left out.", "known_error": "It usually reads low, and it failed its check on films. For about 55 bulk oxide glasses at room temperature, it gave a median 0.8 of the measured value, and 0.65 to 1.1 for eight in ten. About a quarter of those were measured as diffusivities, which we multiplied by our own heat capacities. For 19 oxide and nitride films the median was 0.8 too, but that range was 0.5 to 1.6, and it predicted the changes between one laboratory's films no better than assuming none. In–Zn and In–Ga–Zn oxides read 0.45 to 0.75, and no oxide of Hf or Zr could be checked. Other temperatures are nearly unchecked, and the cold values can be much lower still, as Si₃N₄'s was at 100 K.", "at_300_k_w_per_m_k": 0.809, "along_x_y_and_z_at_300_k_w_per_m_k": [0.838, 0.828, 0.762], "by_temperature_w_per_m_k": {"100 K": 0.4, "150 K": 0.554, "200 K": 0.664, "250 K": 0.746, "300 K": 0.809, "400 K": 0.901, "500 K": 0.962, "600 K": 1.01}}, "dielectric_response": {"method": "Perturbation theory in r²SCAN+rVV10 by our DFT code, on a shifted 2×2×2 mesh, with the ions' part from the harmonic modes at Γ. One soft mode can dominate that part in a cell.", "known_error": "These weren't themselves checked against measurements. In 356 oxide cells both constants were a median 2% above those of a method in VASP, whose static constant erred by about 25% against measured oxides. That one was 1.6 to 1.8 times too high for five of nine films with much La or Zr, and only 0.4 to 0.6 of the four highest measured constants, those of Nb₂O₅, SrTa₂O₆, LaLuO₃ and a bismuth borate.", "electronic_dielectric_constant": 2.18, "static_dielectric_constant": 3.75, "mean_born_charges_e": {"B": 2.22, "O": -1.59, "Si": 3.28}}, "run_times": ["r²SCAN+rVV10 relaxation, perturbation theory with a field and Allen–Feldman sums in our DFT code (98 atoms): 437 s on 16 vCPUs (AMD EPYC)."]}